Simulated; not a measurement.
{"material": "amorphous SiO₂/largely crystalline HfO₂ with an oxide layer of 50% C and 50% Sr", "family": "dipole layers between amorphous silica and largely crystalline hafnia", "design": {"dopant": "C", "codopant": "Sr", "share": 50}, "added_cations_1e14_per_cm2": {"C": 3.63, "Sr": 3.63}, "method": "Learned potentials made this structure. NEP89 quenched the two films, and PET-MAD relaxed them, and then, with every mass set to 25 u, melted the middle of the stack at 5000 K, held it at 3200 K for 4.5 ps, cooled it to 1400 K in 9 ps and then to 100 K, and relaxed it. r²SCAN at 500 eV (PAW, Γ point, dipole correction) then relaxed it for up to 12 steps, towards 0.12 eV/Å. Atoms tagged 0 stayed where the potentials put them, and those tagged 2 moved as one body. The undoped stacks' and crystalline oxides' values were calculated beforehand in the DFT code, with the same PAW files. A threshold shift is the vacuum step of a blank, which is the same stack with a layer of HfO₂, less this stack's. In trials with C alone, no chain of bonds joined the silica to the hafnia in 12 of 16 cells. The shift of such a cell is that of two separate faces with the oxide between them, and not of a bonded gate stack. About half of the carbon was free CO₂.", "check_against_measurements": "This method missed its check: for six elements, differences between mean shifts were 0.32 V off, where 0.25 was allowed and predicting no change gives 0.44. That supports a large change's direction, and not its size. The other quantities are unchecked. No measured shift was compared for C. Measured with Sr alone, in other stacks: the most negative of five caps of unknown dose (Kirsch et al., Applied Physics Letters, 2008), whose shifts were 0.25 to 0.6 V in size (Sivasubramani et al., VLSI Symposium 2007).", "limits": "There is no silicon channel, gate metal or fixed charge, and the layer was put at the interface by hand. The potentials have no explicit long-range electrostatics. PET-MAD's energies favour large dipoles more than r²SCAN's do, so it probably exaggerates differences between layers. The slab's free faces can set its gap. The melt's height is fixed by an assumed volume for each oxide, which the added thickness mostly repeats.", "note": "This is one small glass. Its step scatters from glass to glass by 0.6 to 1.2 V, depending on the layer, so only the mean of many is a prediction. A state's shares are as the DFT code divides it among the atoms, and another division would give other shares.", "zero_of_the_shifts": "The blank only adds HfO₂ to HfO₂, which should shift nothing, yet its vacuum step lies 0.26 ± 0.05 V from that of the stack with no layer, for an unknown cause. So the zero of these shifts is unsure by about that much, and those from the blank were mostly more negative than the measured ones.", "threshold_shift_of_all_cells_V": {"mean": -0.908, "standard_error": 0.102, "cells": 125, "mean_from_the_stack_with_no_layer": -0.639}, "r2SCAN": {"vacuum_step_hafnia_less_silica_eV": 0.461, "slab_gap_eV": 3.109, "highest_filled_state_shares": {"O": 0.95, "Si": 0.0, "Hf": 0.01, "Sr": 0.02, "C": 0.02}, "lowest_empty_state_shares": {"O": 0.65, "Si": 0.32, "Hf": 0.0, "Sr": 0.03, "C": 0.0}, "threshold_shift_V": -2.01, "largest_force_left_eV_per_angstrom": 0.089, "dopants": {"C": {"effective_coordination_number": 2.67, "oxygen_bond_angstrom": 1.251, "share_of_its_oxygens_on_Si": 0.09, "share_of_its_oxygens_on_Hf": 0.36}, "Sr": {"effective_coordination_number": 5.07, "oxygen_bond_angstrom": 2.521, "share_of_its_oxygens_on_Si": 0.39, "share_of_its_oxygens_on_Hf": 0.39}}, "Si_O_Si_bridges": 44, "oxygens_on_one_Si": 8, "O_O_bonds": 0}, "structure_from_the_learned_potentials": {"cell_angstrom": [10.5, 10.5, 30.0], "elements": "O O Si O O O O O O O Si O O O Si Si O O Si Si O O Si Si O O Si O Si Si O Si Si Si Si Si O Si Si O Si O Si O O O O O Si O O O O O O Si O O O O O O O Si O O Si O O O O O Hf O O Hf O O O O O Hf Hf Hf O Hf O O O O Hf O O O Hf O O Hf Hf O O O O O O O Hf O O O Hf Hf Hf O O O O O O O O Hf O O O Hf Hf Hf O Hf O Hf O O Hf O O O O Hf Hf Hf O O Sr Sr O O Sr O O O O O O O C C O C O O Sr C", "tags": "01011101001011010000100101111100011100000000010100001111011111011111100021121221221111222221221111221121121221112112212122112112122221121122122111111111111111111111", "positions_angstrom": [[8.918, 8.432, 8.531], [3.12, 2.104, 14.536], [9.775, 1.052, 7.297], [7.94, 10.097, 10.216], [9.76, 8.347, 10.985], [5.771, 0.551, 11.178], [4.837, 8.443, 8.129], [7.069, 4.009, 13.378], [6.283, 1.078, 8.745], [0.777, 1.049, 6.71], [5.707, 7.283, 11.368], [5.702, 6.305, 5.701], [0.573, 0.158, 11.098], [4.755, 6.768, 10.11], [7.134, 6.383, 6.573], [2.846, 2.639, 16.026], [3.78, 4.45, 5.446], [2.109, 9.531, 5.585], [1.842, 8.138, 6.427], [5.511, 2.351, 8.099], [5.594, 6.014, 12.372], [2.535, 3.349, 7.4], [4.111, 5.93, 6.096], [8.023, 3.777, 10.6], [6.579, 3.515, 7.876], [1.67, 8.311, 11.904], [0.501, 1.392, 10.079], [4.692, 3.281, 12.653], [0.392, 9.234, 11.884], [8.41, 8.58, 10.101], [4.159, 5.885, 7.72], [8.142, 3.76, 7.599], [2.794, 3.078, 8.969], [3.518, 2.172, 12.958], [1.344, 3.78, 11.338], [8.512, 4.852, 13.36], [8.94, 2.442, 6.998], [2.239, 0.499, 6.283], [9.228, 8.556, 6.94], [8.087, 7.658, 6.171], [5.133, 6.892, 8.564], [8.111, 5.044, 6.574], [3.501, 2.99, 6.135], [4.367, 2.756, 9.168], [4.866, 2.257, 6.625], [0.126, 2.813, 10.803], [2.849, 6.98, 5.778], [6.443, 4.19, 10.804], [3.508, 9.333, 8.458], [3.264, 0.193, 7.564], [6.653, 6.576, 8.115], [2.259, 8.384, 7.996], [7.185, 7.638, 10.693], [8.83, 4.652, 11.716], [3.678, 0.615, 12.439], [4.473, 10.118, 11.413], [0.204, 7.961, 6.483], [2.213, 4.243, 9.937], [7.903, 2.134, 10.69], [4.011, 5.804, 14.686], [5.016, 8.652, 11.94], [10.292, 9.628, 13.364], [8.663, 4.085, 9.11], [6.999, 0.885, 10.209], [3.625, 9.774, 10.019], [9.726, 4.39, 14.287], [5.877, 4.372, 12.345], [1.946, 1.741, 9.398], [1.098, 5.19, 11.989], [9.102, 10.183, 6.688], [2.8, 1.732, 5.352], [9.939, 0.973, 8.917], [10.339, 8.028, 24.221], [8.445, 7.868, 20.611], [1.544, 0.179, 20.939], [6.838, 2.78, 24.223], [4.774, 8.035, 20.342], [1.592, 4.073, 24.595], [3.339, 1.305, 22.834], [5.072, 5.427, 21.05], [10.337, 9.28, 22.637], [3.339, 2.779, 24.221], [1.375, 1.142, 19.015], [10.212, 9.022, 20.432], [3.159, 5.858, 18.659], [3.381, 9.619, 20.487], [8.589, 1.634, 24.648], [3.339, 6.556, 22.836], [6.84, 6.555, 22.835], [8.587, 9.323, 24.595], [8.589, 5.443, 23.122], [10.265, 10.378, 18.84], [10.34, 6.557, 22.832], [1.588, 1.632, 24.646], [7.293, 6.602, 15.711], [6.226, 10.438, 14.353], [2.807, 10.248, 18.708], [8.822, 6.379, 18.991], [3.339, 8.029, 24.222], [5.088, 1.633, 24.647], [2.058, 8.071, 20.473], [7.829, 2.209, 17.515], [10.338, 1.306, 22.835], [5.218, 10.448, 20.987], [5.328, 7.171, 15.871], [5.089, 6.883, 24.647], [8.417, 1.209, 19.233], [6.838, 9.278, 22.639], [10.338, 4.03, 22.641], [7.268, 4.848, 18.696], [6.662, 8.948, 20.55], [6.63, 4.193, 20.483], [6.84, 8.028, 24.222], [10.34, 7.712, 18.959], [1.966, 3.068, 19.6], [5.085, 4.074, 24.596], [8.585, 4.075, 24.597], [0.368, 7.981, 14.808], [6.839, 1.306, 22.835], [7.196, 2.336, 20.221], [8.591, 6.882, 24.648], [5.089, 0.192, 23.122], [8.522, 10.396, 20.901], [1.617, 5.374, 21.037], [3.338, 4.029, 22.637], [3.178, 3.971, 18.301], [6.313, 3.486, 17.433], [1.588, 0.193, 23.12], [5.026, 3.65, 19.062], [5.088, 5.443, 23.123], [5.088, 9.323, 24.596], [8.587, 0.194, 23.122], [6.838, 4.028, 22.639], [3.102, 7.392, 15.939], [3.315, 6.483, 20.499], [1.587, 9.324, 24.593], [10.059, 2.288, 19.638], [8.642, 5.054, 20.894], [3.339, 9.278, 22.638], [10.339, 2.779, 24.223], [0.14, 4.081, 20.449], [1.588, 5.443, 23.123], [1.588, 6.883, 24.647], [8.797, 6.361, 16.967], [1.409, 8.545, 17.201], [1.42, 6.75, 10.243], [2.224, 2.767, 12.217], [2.109, 4.085, 16.32], [1.558, 5.909, 14.278], [8.156, 1.196, 14.615], [1.986, 1.749, 17.114], [6.847, 4.704, 16.04], [4.322, 2.945, 16.748], [7.127, 9.933, 18.62], [7.447, 8.816, 16.654], [6.935, 7.764, 18.562], [7.185, 8.83, 17.859], [4.132, 6.768, 15.487], [8.055, 6.348, 13.901], [7.196, 0.563, 14.485], [10.264, 4.959, 18.769], [0.414, 10.102, 15.46], [9.695, 3.841, 16.585], [0.221, 9.227, 14.603]]}, "structure_after_r2SCAN": {"cell_angstrom": [10.5, 10.5, 30.0], "elements": "O O Si O O O O O O O Si O O O Si Si O O Si Si O O Si Si O O Si O Si Si O Si Si Si Si Si O Si Si O Si O Si O O O O O Si O O O O O O Si O O O O O O O Si O O Si O O O O O Hf O O Hf O O O O O Hf Hf Hf O Hf O O O O Hf O O O Hf O O Hf Hf O O O O O O O Hf O O O Hf Hf Hf O O O O O O O O Hf O O O Hf Hf Hf O Hf O Hf O O Hf O O O O Hf Hf Hf O O Sr Sr O O Sr O O O O O O O C C O C O O Sr C", "tags": "01011101001011010000100101111100011100000000010100001111011111011111100021121221221111222221221111221121121221112112212122112112122221121122122111111111111111111111", "positions_angstrom": [[8.918, 8.432, 8.531], [3.038, 2.122, 14.41], [9.775, 1.052, 7.297], [7.935, 10.096, 10.197], [9.771, 8.39, 10.984], [5.747, 0.519, 11.15], [4.837, 8.443, 8.129], [7.086, 3.962, 13.287], [6.283, 1.078, 8.745], [0.777, 1.049, 6.71], [5.735, 7.284, 11.369], [5.702, 6.305, 5.701], [0.5, 0.244, 11.149], [4.743, 6.782, 10.11], [7.134, 6.383, 6.573], [2.732, 2.587, 15.913], [3.78, 4.45, 5.446], [2.109, 9.531, 5.585], [1.842, 8.138, 6.427], [5.511, 2.351, 8.099], [5.593, 5.993, 12.33], [2.535, 3.349, 7.4], [4.111, 5.93, 6.096], [8.007, 3.772, 10.577], [6.579, 3.515, 7.876], [1.712, 8.486, 11.928], [0.483, 1.429, 10.082], [4.686, 3.254, 12.559], [0.359, 9.287, 11.892], [8.433, 8.586, 10.101], [4.159, 5.885, 7.72], [8.142, 3.76, 7.599], [2.794, 3.078, 8.969], [3.483, 2.183, 12.865], [1.324, 3.839, 11.27], [8.498, 4.872, 13.274], [8.94, 2.442, 6.998], [2.239, 0.499, 6.283], [9.228, 8.556, 6.94], [8.087, 7.658, 6.171], [5.133, 6.892, 8.564], [8.111, 5.044, 6.574], [3.501, 2.99, 6.135], [4.367, 2.756, 9.168], [4.866, 2.257, 6.625], [0.103, 2.882, 10.732], [2.849, 6.98, 5.778], [6.427, 4.196, 10.746], [3.508, 9.333, 8.458], [3.264, 0.193, 7.564], [6.653, 6.576, 8.115], [2.259, 8.384, 7.996], [7.188, 7.643, 10.674], [8.824, 4.67, 11.649], [3.645, 0.614, 12.388], [4.452, 10.099, 11.411], [0.204, 7.961, 6.483], [2.226, 4.278, 9.886], [7.882, 2.131, 10.693], [3.919, 5.639, 14.466], [5.005, 8.634, 11.938], [10.2, 9.604, 13.362], [8.663, 4.085, 9.11], [6.99, 0.874, 10.212], [3.599, 9.728, 10.021], [9.708, 4.427, 14.198], [5.866, 4.348, 12.296], [1.94, 1.747, 9.397], [1.122, 5.249, 11.928], [9.102, 10.183, 6.688], [2.8, 1.732, 5.352], [9.939, 0.973, 8.917], [10.298, 8.059, 23.954], [8.372, 7.885, 20.364], [1.504, 0.236, 20.678], [6.797, 2.811, 23.956], [4.712, 8.092, 20.077], [1.55, 4.104, 24.328], [3.298, 1.336, 22.567], [5.04, 5.486, 20.782], [10.296, 9.31, 22.37], [3.298, 2.809, 23.954], [1.276, 1.138, 18.747], [10.136, 9.035, 20.188], [3.113, 5.945, 18.411], [3.337, 9.692, 20.228], [8.548, 1.665, 24.381], [3.298, 6.586, 22.569], [6.799, 6.586, 22.568], [8.546, 9.354, 24.328], [8.548, 5.473, 22.856], [10.182, 10.379, 18.617], [10.299, 6.588, 22.565], [1.547, 1.663, 24.379], [7.211, 6.601, 15.541], [7.187, 11.073, 14.092], [2.765, 10.292, 18.44], [8.769, 6.38, 18.778], [3.298, 8.06, 23.956], [5.047, 1.663, 24.38], [2.012, 8.134, 20.188], [7.733, 2.151, 17.22], [10.297, 1.337, 22.568], [5.183, 10.491, 20.712], [5.228, 7.151, 15.492], [5.048, 6.913, 24.38], [8.349, 1.199, 18.953], [6.797, 9.309, 22.372], [10.297, 4.06, 22.374], [7.27, 4.787, 18.448], [6.598, 8.967, 20.301], [6.582, 4.196, 20.24], [6.799, 8.058, 23.955], [10.278, 7.713, 18.737], [1.896, 3.059, 19.338], [5.044, 4.104, 24.329], [8.544, 4.106, 24.33], [0.261, 7.836, 14.657], [6.798, 1.336, 22.569], [7.114, 2.334, 19.916], [8.55, 6.913, 24.381], [5.048, 0.223, 22.856], [8.458, 10.423, 20.64], [1.588, 5.391, 20.762], [3.297, 4.06, 22.37], [3.129, 4.043, 18.132], [6.232, 3.45, 17.234], [1.546, 0.224, 22.853], [4.971, 3.711, 18.861], [5.047, 5.474, 22.856], [5.047, 9.354, 24.329], [8.546, 0.225, 22.855], [6.797, 4.059, 22.372], [3.011, 7.298, 15.62], [3.278, 6.553, 20.263], [1.546, 9.354, 24.326], [9.967, 2.349, 19.264], [8.6, 5.07, 20.638], [3.298, 9.308, 22.371], [10.298, 2.81, 23.956], [0.104, 4.087, 20.196], [1.547, 5.474, 22.856], [1.546, 6.913, 24.381], [8.721, 6.325, 16.762], [1.509, 8.411, 17.127], [1.96, 6.843, 10.403], [2.215, 2.793, 12.097], [2.042, 4.057, 16.23], [1.414, 5.76, 14.298], [9.134, 1.689, 14.683], [1.758, 1.652, 16.814], [6.673, 4.717, 15.859], [4.197, 2.851, 16.646], [7.081, 9.909, 18.343], [7.332, 8.766, 16.386], [6.842, 7.74, 18.308], [7.098, 8.799, 17.601], [4.047, 6.671, 15.183], [7.993, 6.36, 13.741], [8.16, 1.124, 14.393], [10.26, 5.014, 18.551], [0.296, 9.892, 15.494], [9.64, 3.776, 16.497], [0.117, 9.086, 14.571]]}, "run_times": ["melt and quench of 2 cells with the learned potential PET-MAD, 64 runs (164 atoms): 3,120 to 6,365 s each on 4 vCPUs (AMD EPYC, Intel Xeon).", "r²SCAN relaxation, 126 runs (164 atoms): 110 to 1,113 s each on 16 vCPUs (AMD EPYC, Intel Xeon).", "HSE06 single point, 4 runs (164 atoms): 417 to 576 s each on 16 vCPUs (AMD EPYC)."]}